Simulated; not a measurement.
{"formula": "La4SnAs2Se", "space_group": "P2/m", "property": "band gap", "method": {"name": "HSE06, without phonons or spin–orbit coupling, but for the values that name the coupling", "program": "dft", "known_error": "In our tests HSE06 closed several narrow gaps, of up to 0.3 eV, and an optical one of 0.75 eV. A zero can also be false where the real crystal has a lower symmetry."}, "notes": ["The calculation keeps the crystal's symmetry, so it could miss a gap that needs orbitals or charges to order, or atoms to pair."], "values": {"band_gap_eV": 0.0, "band_gap_with_spin_orbit_eV": 0.0}, "structure": {"cell": {"a": 7.662, "b": 4.395, "c": 7.696, "beta": 109.16}, "sites": [["La", "2m", 0.2472, 0, 0.739], ["La", "2n", 0.2579, 0.5, 0.2617], ["Sn", "1a", 0, 0, 0], ["As", "1f", 0, 0.5, 0.5], ["As", "1g", 0.5, 0, 0.5], ["Se", "1e", 0.5, 0.5, 0]], "relaxed_in": "r²SCAN+rVV10", "starting_structure": "a calculated one from the Alexandria database"}, "ground_state": {"method": "r²SCAN+rVV10", "program": "dft", "energy_above_hull_meV_per_atom": 52, "band_gap_eV": 0.0, "band_gap_with_spin_orbit_eV": 0.0, "magnetic_order": "none"}, "notes_on_the_results": {"notes": ["When HSE06 is made self-consistent with spin–orbit coupling, any gap is still under 0.05 eV."]}, "run_times": {"this_property": ["HSE06 single point with band energies (8 atoms, 54 k-points, bands at 7 k-points): 37 s on 16 vCPUs (AMD EPYC).", "HSE06+SOC single point with band energies (8 atoms, 54 k-points, bands at 2 k-points): 2.3 min on 32 vCPUs (AMD EPYC).", "Together these used 85 vCPU-minutes."]}}